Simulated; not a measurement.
{"material": "amorphous SiO₂/largely crystalline HfO₂ with an oxide layer of 75% Ta and 25% Gd", "family": "dipole layers between amorphous silica and largely crystalline hafnia", "design": {"dopant": "Gd", "codopant": "Ta", "share": 75}, "added_cations_1e14_per_cm2": {"Gd": 1.81, "Ta": 5.44}, "method": "Learned potentials made this structure. NEP89 quenched the two films, and PET-MAD relaxed them, and then, with every mass set to 25 u, melted the middle of the stack at 5000 K, held it at 3200 K for 4.5 ps, cooled it to 1400 K in 9 ps and then to 100 K, and relaxed it. r²SCAN in VASP at 420 eV (PAW, Γ point, dipole correction) then relaxed it for up to 12 steps, towards 0.12 eV/Å. Atoms tagged 0 stayed where the potentials put them, and those tagged 2 moved as one body. A threshold shift is the vacuum step of a blank, which is the same stack with a layer of HfO₂, less this stack's. The learned potential is poor for open 4f shells, so it melted Y in place of Gd, and only the DFT relaxation tells the two apart. There Gd is trivalent, with its 4f electrons held in the core, so their levels are left out of the gap. Our DFT code has no PAW file of Eu, Gd or Yb with 4f in the core, so VASP calculated these cells. The undoped ones are our DFT code's.", "check_against_measurements": "This method missed its check: for six elements, differences between mean shifts were 0.32 V off, where 0.25 was allowed and predicting no change gives 0.44. That supports a large change's direction, and not its size. The other quantities are unchecked. Measured with Gd alone, in other stacks: about −0.35 V from a cap of unknown dose, though +0.11 V without the gate's silicon overlayer (Caraveo-Frescas et al., Applied Physics Letters, 2012).", "limits": "There is no silicon channel, gate metal or fixed charge, and the layer was put at the interface by hand. The potentials have no explicit long-range electrostatics. PET-MAD's energies favour large dipoles more than r²SCAN's do, so it probably exaggerates differences between layers. The slab's free faces can set its gap. The melt's height is fixed by an assumed volume for each oxide, which the added thickness mostly repeats.", "note": "This is one small glass. Its step scatters from glass to glass by 0.6 to 1.2 V, depending on the layer, so only the mean of many is a prediction. A state's shares are of its weight inside VASP's PAW spheres, and another division would give other shares.", "zero_of_the_shifts": "The blank only adds HfO₂ to HfO₂, which should shift nothing, yet its vacuum step lies 0.26 ± 0.05 V from that of the stack with no layer, for an unknown cause. So the zero of these shifts is unsure by about that much, and those from the blank were mostly more negative than the measured ones. This layer's mean shift is negative from the blank and positive from the stack with no layer, so the calculation doesn't show which way it moves a threshold.", "threshold_shift_of_all_cells_V": {"mean": -0.2, "standard_error": 0.069, "cells": 125, "mean_from_the_stack_with_no_layer": 0.067}, "r2SCAN": {"vacuum_step_hafnia_less_silica_eV": -2.83, "slab_gap_eV": 2.854, "highest_filled_state_shares": {"Si": 0.01, "O": 0.96, "Hf": 0.0, "Gd": 0.04, "Ta": 0.0}, "lowest_empty_state_shares": {"Si": 0.0, "O": 0.15, "Hf": 0.53, "Gd": 0.0, "Ta": 0.31}, "threshold_shift_V": 2.209, "largest_force_left_eV_per_angstrom": 0.161, "dopants": {"Gd": {"effective_coordination_number": 4.39, "oxygen_bond_angstrom": 2.25, "share_of_its_oxygens_on_Si": 0.5, "share_of_its_oxygens_on_Hf": 0.2}, "Ta": {"effective_coordination_number": 5.32, "oxygen_bond_angstrom": 1.967, "share_of_its_oxygens_on_Si": 0.19, "share_of_its_oxygens_on_Hf": 0.63}}, "Si_O_Si_bridges": 44, "oxygens_on_one_Si": 9, "O_O_bonds": 0}, "structure_from_the_learned_potentials": {"cell_angstrom": [10.5, 10.5, 30.0], "elements": "Si O O Si Si O O O O Si O O O Si O Si O Si O O O O Si O Si Si Si Si O O Si O O O Si Si Si Si O O O O Si O O O Si O O O O O O O O Si O O O O O O O O O Si O Si O Si O Si O O O Hf O O Hf O Hf Hf Hf O O Hf Hf O Hf O O O Hf O Hf O O O O O Hf Hf O O Hf O Hf O O O O O O Hf Hf O O Hf O O O O O Hf O Hf O O O Hf O Hf O O O Hf Hf O O Hf O O O O O O Gd Gd O O O O O Ta Ta Ta O Ta O O O O O O Ta O Ta O O O", "tags": "01111010111010101101110001110011001101001000010100111111110111100010000121221121212121122221121111212221221111211112212212112222221221121211212111111111111111111111111111", "positions_angstrom": [[6.169, 8.598, 8.602], [0.359, 0.118, 11.624], [9.935, 3.271, 9.593], [0.43, 8.91, 11.632], [0.045, 3.653, 15.507], [3.147, 6.063, 6.843], [3.019, 5.563, 11.016], [7.966, 6.501, 6.099], [5.41, 8.12, 9.976], [8.289, 7.435, 12.229], [9.274, 0.587, 14.047], [3.481, 0.656, 8.262], [8.77, 3.94, 11.9], [1.668, 5.991, 7.533], [6.843, 8.241, 12.162], [1.436, 3.488, 6.234], [4.111, 8.061, 12.344], [1.306, 1.284, 12.306], [7.749, 8.847, 8.793], [10.439, 5.286, 18.763], [5.01, 1.253, 10.286], [1.227, 7.495, 11.362], [9.06, 3.06, 6.579], [9.16, 4.525, 7.224], [2.323, 1.757, 8.45], [10.181, 3.759, 11.087], [8.477, 4.566, 13.382], [1.62, 6.191, 10.549], [2.502, 4.258, 5.22], [5.231, 5.897, 5.443], [8.932, 7.923, 9.479], [10.497, 2.052, 15.884], [0.892, 1.212, 8.972], [1.892, 6.64, 9.012], [5.449, 7.624, 11.517], [0.12, 0.698, 14.896], [6.396, 6.218, 6.586], [2.997, 8.533, 13.442], [6.425, 4.864, 7.524], [9.197, 1.808, 7.613], [8.372, 6.206, 13.249], [5.918, 7.503, 7.442], [6.14, 3.351, 6.947], [2.119, 2.193, 6.898], [5.834, 2.175, 8.016], [2.948, 2.778, 9.575], [3.899, 4.96, 5.87], [2.454, 7.41, 14.576], [10.445, 3.09, 5.639], [4.702, 3.563, 6.198], [3.748, 5.186, 13.502], [2.849, 1.336, 11.793], [0.458, 5.151, 10.922], [0.592, 2.682, 11.896], [5.493, 5.997, 11.651], [3.827, 2.23, 10.854], [4.484, 3.487, 11.626], [8.862, 1.003, 10.145], [7.493, 2.953, 6.064], [7.222, 3.989, 14.177], [8.423, 6.965, 10.705], [10.12, 8.839, 10.071], [1.344, 1.176, 13.916], [9.209, 6.753, 8.43], [0.376, 6.528, 6.612], [5.028, 0.92, 8.681], [9.438, 8.605, 12.507], [9.854, 1.72, 9.095], [5.696, 10.062, 8.181], [9.309, 6.097, 6.982], [1.32, 4.409, 7.593], [4.203, 5.046, 11.952], [7.402, 10.179, 22.962], [8.116, 8.229, 17.556], [2.149, 2.444, 24.727], [5.653, 3.815, 23.252], [5.547, 3.845, 21.13], [8.113, 6.439, 19.613], [3.904, 6.399, 24.355], [3.596, 7.841, 19.937], [2.152, 3.814, 23.254], [7.324, 0.754, 20.885], [9.152, 9.066, 23.255], [5.27, 1.17, 20.881], [5.655, 5.254, 24.778], [7.334, 4.581, 20.302], [0.507, 4.584, 20.45], [7.401, 7.654, 22.77], [0.404, 6.4, 24.355], [0.4, 7.652, 22.77], [9.152, 7.695, 24.728], [2.211, 8.402, 17.899], [4.085, 2.717, 20.298], [5.654, 0.004, 24.777], [8.948, 2.61, 18.154], [0.266, 9.954, 19.657], [7.084, 0.017, 18.942], [4.357, 10.352, 18.589], [2.149, 7.694, 24.73], [2.31, 6.212, 16.804], [2.152, 9.064, 23.256], [7.404, 6.4, 24.354], [3.897, 7.652, 22.771], [9.22, 0.874, 21.387], [0.402, 1.151, 24.352], [0.402, 10.178, 22.964], [3.959, 10.082, 20.485], [5.699, 9.215, 21.173], [2.456, 4.005, 21.09], [0.198, 2.638, 19.658], [0.398, 2.402, 22.768], [4.379, 4.308, 16.086], [9.379, 0.645, 17.918], [0.585, 1.045, 20.855], [6.706, 7.804, 20.087], [9.152, 0.004, 24.778], [3.896, 2.402, 22.769], [3.794, 6.969, 18.008], [0.404, 4.93, 22.965], [2.153, 0.003, 24.779], [9.582, 4.14, 16.756], [5.65, 2.445, 24.723], [7.755, 4.45, 18.312], [3.718, 6.006, 20.966], [2.155, 5.252, 24.78], [3.903, 1.151, 24.353], [9.15, 2.445, 24.724], [3.903, 4.929, 22.965], [5.65, 7.695, 24.726], [9.153, 3.816, 23.252], [10.173, 7.835, 18.632], [7.403, 1.152, 24.351], [3.902, 10.178, 22.965], [2.112, 9.407, 21.2], [1.601, 6.376, 20.653], [5.652, 9.066, 23.254], [1.179, 7.983, 16.156], [7.398, 2.404, 22.768], [5.801, 6.255, 20.885], [1.38, 8.177, 19.747], [9.154, 5.254, 24.778], [9.149, 4.361, 21.189], [7.403, 4.931, 22.962], [8.329, 9.126, 20.51], [5.176, 1.307, 15.831], [4.86, 2.477, 18.478], [8.414, 0.286, 12.124], [6.527, 3.95, 16.161], [2.666, 1.271, 20.464], [7.729, 2.508, 19.864], [0.545, 9.821, 15.71], [9.855, 4.198, 14.172], [1.596, 4.157, 15.334], [9.02, 9.524, 18.728], [6.465, 7.753, 16.4], [5.703, 0.923, 17.679], [3.846, 9.646, 14.313], [9.067, 6.172, 17.744], [10.122, 6.807, 16.265], [6.504, 8.476, 14.672], [5.728, 7.665, 18.336], [6.106, 9.734, 16.629], [3.868, 5.318, 19.13], [6.439, 0.457, 13.276], [3.104, 5.298, 15.289], [7.453, 6.09, 16.416], [5.583, 10.259, 14.701], [1.653, 9.17, 12.879], [7.284, 2.088, 17.134], [4.741, 6.941, 16.155]]}, "structure_after_r2SCAN": {"cell_angstrom": [10.5, 10.5, 30.0], "elements": "Si O O Si Si O O O O Si O O O Si O Si O Si O O O O Si O Si Si Si Si O O Si O O O Si Si Si Si O O O O Si O O O Si O O O O O O O O Si O O O O O O O O O Si O Si O Si O Si O O O Hf O O Hf O Hf Hf Hf O O Hf Hf O Hf O O O Hf O Hf O O O O O Hf Hf O O Hf O Hf O O O O O O Hf Hf O O Hf O O O O O Hf O Hf O O O Hf O Hf O O O Hf Hf O O Hf O O O O O O Gd Gd O O O O O Ta Ta Ta O Ta O O O O O O Ta O Ta O O O", "tags": "01111010111010101101110001110011001101001000010100111111110111100010000121221121212121122221121111212221221111211112212212112222221221121211212111111111111111111111111111", "positions_angstrom": [[6.169, 8.598, 8.602], [0.428, 0.2, 11.617], [9.942, 3.273, 9.616], [0.514, 9.0, 11.602], [0.241, 3.949, 15.517], [3.147, 6.063, 6.843], [3.089, 5.685, 11.031], [7.966, 6.501, 6.099], [5.453, 8.153, 10.008], [8.39, 7.566, 12.229], [9.405, 0.794, 14.125], [3.481, 0.656, 8.262], [8.865, 4.047, 11.955], [1.668, 5.991, 7.533], [6.932, 8.346, 12.193], [1.436, 3.488, 6.234], [4.253, 8.222, 12.416], [1.385, 1.359, 12.295], [7.749, 8.847, 8.793], [10.765, 5.716, 18.763], [5.031, 1.299, 10.278], [1.286, 7.572, 11.38], [9.06, 3.06, 6.579], [9.16, 4.525, 7.224], [2.323, 1.757, 8.45], [10.236, 3.815, 11.083], [8.658, 4.744, 13.414], [1.669, 6.262, 10.565], [2.502, 4.258, 5.22], [5.231, 5.897, 5.443], [8.975, 7.965, 9.453], [10.716, 2.355, 15.845], [0.892, 1.212, 8.972], [1.892, 6.64, 9.012], [5.538, 7.716, 11.56], [0.27, 0.956, 14.933], [6.396, 6.218, 6.586], [3.162, 8.788, 13.477], [6.425, 4.864, 7.524], [9.197, 1.808, 7.613], [8.506, 6.37, 13.275], [5.918, 7.503, 7.442], [6.14, 3.351, 6.947], [2.119, 2.193, 6.898], [5.834, 2.175, 8.016], [2.966, 2.811, 9.545], [3.899, 4.96, 5.87], [2.673, 7.709, 14.678], [10.445, 3.09, 5.639], [4.702, 3.563, 6.198], [3.789, 5.332, 13.518], [2.914, 1.416, 11.775], [0.526, 5.199, 10.925], [0.636, 2.742, 11.909], [5.565, 6.09, 11.729], [3.871, 2.312, 10.826], [4.508, 3.583, 11.608], [8.864, 1.01, 10.148], [7.493, 2.953, 6.064], [7.446, 4.205, 14.298], [8.491, 7.047, 10.723], [10.178, 8.881, 10.041], [1.489, 1.291, 13.906], [9.209, 6.753, 8.43], [0.376, 6.528, 6.612], [5.028, 0.92, 8.681], [9.541, 8.726, 12.506], [9.854, 1.72, 9.095], [5.696, 10.062, 8.181], [9.309, 6.097, 6.982], [1.32, 4.409, 7.593], [4.256, 5.143, 11.968], [7.833, 10.756, 22.967], [8.486, 8.667, 17.649], [2.579, 3.02, 24.732], [6.083, 4.391, 23.257], [5.928, 4.437, 21.159], [8.542, 6.975, 19.683], [4.335, 6.975, 24.36], [4.003, 8.327, 19.957], [2.583, 4.39, 23.259], [7.728, 1.264, 20.885], [9.582, 9.642, 23.26], [5.697, 1.724, 20.918], [6.086, 5.83, 24.783], [7.74, 5.165, 20.382], [0.922, 5.084, 20.436], [7.832, 8.23, 22.776], [0.835, 6.977, 24.36], [0.83, 8.229, 22.775], [9.583, 8.271, 24.733], [2.683, 8.891, 17.909], [4.503, 3.256, 20.315], [6.085, 0.58, 24.782], [9.276, 3.123, 18.26], [0.706, 10.426, 19.694], [7.473, 0.452, 18.995], [4.735, 10.845, 18.666], [2.58, 8.27, 24.735], [2.627, 6.633, 16.92], [2.582, 9.641, 23.261], [7.835, 6.976, 24.359], [4.328, 8.229, 22.776], [9.634, 1.389, 21.392], [0.833, 1.727, 24.357], [0.833, 10.754, 22.969], [4.381, 10.629, 20.542], [6.143, 9.762, 21.189], [2.878, 4.544, 21.111], [0.593, 3.134, 19.698], [0.829, 2.978, 22.773], [4.606, 4.822, 16.133], [9.758, 1.179, 18.035], [0.998, 1.547, 20.864], [7.135, 8.372, 20.043], [9.583, 0.58, 24.783], [4.326, 2.978, 22.774], [4.178, 7.421, 17.998], [0.835, 5.506, 22.97], [2.584, 0.579, 24.784], [9.82, 4.498, 16.773], [6.08, 3.021, 24.728], [8.089, 4.972, 18.403], [4.183, 6.525, 20.96], [2.586, 5.828, 24.785], [4.333, 1.727, 24.358], [9.58, 3.021, 24.729], [4.333, 5.505, 22.97], [6.081, 8.271, 24.731], [9.583, 4.392, 23.257], [10.712, 8.357, 18.459], [7.834, 1.728, 24.356], [4.332, 10.754, 22.97], [2.552, 9.924, 21.22], [1.994, 6.876, 20.599], [6.082, 9.642, 23.259], [1.44, 8.361, 16.339], [7.828, 2.981, 22.773], [6.238, 6.84, 20.902], [1.853, 8.68, 19.746], [9.584, 5.83, 24.783], [9.581, 4.909, 21.209], [7.834, 5.507, 22.967], [8.802, 9.616, 20.521], [5.417, 1.733, 15.885], [5.236, 2.975, 18.498], [8.503, 0.402, 12.175], [6.771, 4.414, 16.276], [3.082, 1.818, 20.512], [8.094, 3.046, 19.949], [0.709, 10.134, 15.835], [10.087, 4.466, 14.159], [1.778, 4.487, 15.487], [9.477, 10.006, 18.74], [6.827, 8.237, 16.417], [6.061, 1.388, 17.688], [4.028, 9.93, 14.326], [9.389, 6.615, 17.751], [10.426, 7.127, 16.25], [6.822, 8.962, 14.678], [6.101, 8.129, 18.36], [6.454, 10.21, 16.652], [4.339, 5.793, 19.167], [6.505, 0.823, 13.248], [3.236, 5.658, 15.312], [7.78, 6.542, 16.453], [5.741, 10.649, 14.721], [1.8, 9.304, 12.844], [7.624, 2.55, 17.246], [5.1, 7.476, 16.186]]}, "run_times": ["melt and quench of 2 cells with the learned potential PET-MAD, 64 runs (170 atoms): 2,797 to 6,468 s each on 4 vCPUs (AMD EPYC, Intel Xeon).", "r²SCAN relaxation in VASP, 127 runs (170 atoms): 1,144 to 11,300 s each on 16 vCPUs (AMD EPYC, Intel Xeon).", "HSE06 single point in VASP, 4 runs (170 atoms): 1,618 to 2,633 s each on 16 vCPUs (AMD EPYC)."]}